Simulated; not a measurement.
{"formula": "AgGaSe2", "space_group": "I-42d", "property": "an insulator's quasiparticle gap, with spin–orbit coupling", "method": {"name": "G₀W₀ with spin–orbit coupling, starting from the crystal as relaxed in r²SCAN", "program": "dft", "run_in": "G₀W₀ with spin–orbit coupling", "as_run": ["G₀W₀ from r²SCAN, by the DFT code, on the structure that r²SCAN relaxed in the DFT code, with the screening's full dependence on frequency and without phonons. Each band edge is then moved as spin–orbit coupling moves it in r²SCAN."], "by_quantity": ["band gap, least direct gap: G₀W₀ from r²SCAN, plus r²SCAN's shift by spin–orbit coupling"], "in_general": "One step of many-body perturbation theory corrects the band edges, usually r²SCAN's. With elements beyond Ni, each then moves as spin–orbit coupling moves it in r²SCAN. Excitons and phonons are left out. On 23 heavy-atom crystals it missed measured gaps by 0.2 eV on average and 0.9 at worst, mostly too wide. Beyond those, CsF's was 0.8 too narrow. Those tests extrapolated the basis, where this calculation takes the DFT code's correction for it, and their errors needn't hold where compact d or f levels form a band edge. The DFT code calculates the quasiparticle levels, and r²SCAN's with and without the coupling. Our own scripts extrapolate the first in k-points, apply the DFT code's correction for the incomplete basis, interpolate them onto the crystal's denser bands, and add the coupling's effect.", "caveats": ["No parameter was fitted to measurement, but r²SCAN is G₀W₀'s usual start here because it came nearest to measured gaps in tests, which may have included this crystal."]}, "notes": ["G₀W₀ from r²SCAN, by the DFT code, on the structure that r²SCAN relaxed in the DFT code, with the screening's full dependence on frequency and without phonons. Each band edge is then moved as spin–orbit coupling moves it in r²SCAN."], "caution": "Some of these results are doubtful; see the notes after them.", "values": {"band_gap_by_G₀W₀_plus_r²SCAN's_shift_by_spin–orbit_coupling_in_eV": 1.63, "least_direct_gap_by_G₀W₀_plus_r²SCAN's_shift_by_spin–orbit_coupling_in_eV": 1.63, "excess_of_the_least_direct_gap_over_the_band_gap_by_G₀W₀_plus_r²SCAN's_shift_by_spin–orbit_coupling_in_eV": 0}, "structure": {"cell": {"a": 6.016, "c": 10.995}, "sites": [["Ag", "4a", 0, 0, 0], ["Ga", "4b", 0, 0, 0.5], ["Se", "8d", 0.2823, 0.25, 0.125]], "relaxed_in": "r²SCAN", "starting_structure": "a measured one from the Crystallography Open Database"}, "notes_on_the_results": {"notes": ["Band gap in G₀W₀, with spin–orbit coupling: 1.63 eV, direct, at Γ. Without the coupling the band gap is 1.66 eV. The steps and the error that follow are of that gap.", "In r²SCAN, G₀W₀'s two edge states lie 0.84 eV apart. With bare exact exchange in place of r²SCAN's exchange and correlation they would lie 7.1 eV apart, so screening takes back 5.5 eV. The quasiparticles' weights Z are 0.76 at the top and 0.79 at the bottom.", "Convergence: 64 k-points, with the screening and the empty bands cut off at 100 eV, give an unconverged 1.37 eV between the final edge states. Extrapolating the mesh, from 32 and 64 points, changes that by +0.06 eV. The DFT code's own correction for the incomplete basis, taken from two further runs on that finer mesh, one without it and one with it and with the program's own choice of bands and screening cutoff, changes those states' separation by +0.23 eV. The numerical error is about ±0.26 eV, mostly from the basis. That error's share from the basis isn't measured for this crystal, but is taken as 40% of the correction, and at least 0.25 eV.", "The compact d levels of Ag converge very slowly with the basis in GW, so where they form a band edge, the gap rests on the DFT code's correction for that basis, and may be off by a few tenths of an eV."], "on_the_method": {"caveats": ["The compact d levels of Ag converge very slowly with the basis in GW, so where they form a band edge, the gap rests on the DFT code's correction for that basis, and may be off by a few tenths of an eV.", "The numerical error is about ±0.26 eV, mostly from the basis. That error's share from the basis isn't measured for this crystal, but is taken as 40% of the correction, and at least 0.25 eV."], "uncertainty_of_the_calculation": {"band gap": "0.26 eV"}}}, "run_times": {"this_calculation": ["G₀W₀@r²SCAN quasiparticle energies with their ground state (8 atoms, 32 k-points, 516 bands, 100 eV screening cutoff): 5.0 min on 4 vCPUs (Intel Xeon).", "G₀W₀@r²SCAN quasiparticle energies with their ground state (8 atoms, 4×4×4 k-mesh, 516 bands, 100 eV screening cutoff): 12 min on 16 vCPUs (Intel Xeon).", "G₀W₀@r²SCAN quasiparticle energies without the basis correction, with their ground state (8 atoms, 4×4×4 k-mesh, 516 bands, 100 eV screening cutoff): 4.9 min on 4 vCPUs (Intel Xeon).", "G₀W₀@r²SCAN quasiparticle energies with the basis correction, with their ground state (8 atoms, 4×4×4 k-mesh, 332 bands, 100 eV screening cutoff): 4.4 min on 4 vCPUs (Intel Xeon).", "r²SCAN single point with band energies, 2 runs (8 atoms, 5×5×5 k-mesh): 15 s (bands at 1 k-point) and 19 s (bands at 10 k-points) on 4 vCPUs (Intel Xeon).", "r²SCAN+SOC single point with band energies (8 atoms, 75 k-points, with a search for the band edges over many further k-points): 2.8 min on 16 vCPUs (Intel Xeon).", "Together these used 4.9 vCPU-hours."]}}